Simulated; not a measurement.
{"formula": "Ba2HoPaO6", "space_group": "Fm-3m", "property": "refractive index and optical absorption", "method": {"name": "r²SCAN by independent particles, moved to HSE06's gap, without excitons, local fields, phonons or spin–orbit coupling", "program": "our DFT code", "known_error": "We have no test with 4f electrons held in the core, and in our tests on 54 other crystals with direct gaps over 1.2 eV, it missed the refractive index measured below the gap by 3% on average."}, "notes": ["The onsets share the error of HSE06's gap. In our three tests on gaps that end in an empty f level, HSE06 without spin–orbit coupling lay 0 to 1.1 eV above the measured optical gap.", "The remaining notes are on the crystal's structure and ground state.", "Few compounds of Pa have been made, so a missing competing phase is likelier than usual.", "Ho is calculated as trivalent, with its 4f electrons held in the core, so their moment and levels are left out. Its PAW file is pslibrary's, regenerated with an added f projector that was set by agreement with VASP.", "Where empty 5f levels set the gap, that in r²SCAN can be far narrower than a hybrid functional's, and we haven't tested it against measurement.", "With spin–orbit coupling a gap in r²SCAN is usually too narrow, so it needn't be nearer the real one than the gap without.", "The ground state's values with spin–orbit coupling are our DFT code's without it, plus the changes that VASP finds in r²SCAN, since our DFT code can't add it with our PAW files that hold 4f electrons in the core."], "caution": "Some of these results are doubtful; see the notes after them.", "values": {"refractive_index_at_long_wavelengths": 1.92, "electronic_permittivity": 3.7, "refractive_index_at_589_nm": 1.95, "abbe_number": 46, "onset_of_direct_absorption_at_1_per_μm_eV": 6.18, "onset_above_band_gap_eV": 0.68, "onset_of_direct_absorption_at_10_per_μm_eV": 6.59, "direct_absorption_at_589_nm_per_μm": 0, "efficiency_of_an_ideal_solar_cell_0.5_μm_thick_by_direct_absorption_percent": 0.0}, "structure": {"cell": {"a": 8.777}, "sites": [["Ba", "8c", 0.25, 0.25, 0.25], ["Ho", "4a", 0, 0, 0], ["Pa", "4b", 0.5, 0.5, 0.5], ["O", "24e", 0.2531, 0, 0]], "relaxed_in": "r²SCAN", "starting_structure": "a calculated one from the Materials Project"}, "ground_state": {"method": "r²SCAN", "program": "our DFT code", "energy_above_hull_meV_per_atom": 0, "magnetic_order_without_4f_moments": "none"}, "notes_on_the_results": {"notes": ["Every transition is moved up by 1.63 eV, which makes the least direct gap 5.51 eV, as in HSE06. That is also its band gap, to within 0.02 eV.", "The transition across r²SCAN's least direct gap, at X, is forbidden or nearly so: its Kane energy 2|p|²/m is under 0.01 eV. The first transition at that point whose mean Kane energy is 1 eV or more lies 2.26 eV higher.", "Direct absorption that is under 1 per μm, but can still matter in a thick piece, begins at the least direct gap of 5.51 eV.", "Up to 13 eV, the mean ε₂, smoothed by 0.1 eV, has a peak of 7.5 at 8.9 eV.", "If p, d or f levels of Pa form a band edge, spin–orbit coupling mixes them, which can brighten a weak or forbidden transition, though not one that parity forbids. The 4f electrons of Ho are held in the core, so every transition from or to them is missing, and the real crystal can absorb light below these onsets. r²SCAN misplaces the f levels of Pa, so the transitions from or to them are unreliable.", "Spin–orbit coupling, which is left out, narrows the least direct gap by an estimated 0.35 eV, and may move the onsets by as much.", "The remaining notes are on the crystal's structure and ground state.", "The ground state's band edges weren't searched for again with spin–orbit coupling, so its gap with that may be too wide."]}, "run_times": {"this_property": ["Our DFT code, HSE06 single point with band energies (10 atoms, 3×3×3 k-mesh, bands at 5 k-points): 27 s on 16 vCPUs (Intel Xeon).", "Our DFT code, r²SCAN single point with independent-particle optics (10 atoms, 5×5×5 k-mesh, 102 bands, k·p interpolation between the k-points): 24 s on 4 vCPUs (Intel Xeon).", "Our DFT code, r²SCAN single point with independent-particle optics (10 atoms, 5×5×5 k-mesh, 1 k-point for the optics, 47 empty bands): 7 s on 4 vCPUs (Intel Xeon).", "Together these used 9.3 vCPU-minutes."]}}